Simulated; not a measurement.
{"formula": "Sr2SnSe3", "space_group": "P-3m1", "property": "effective masses", "method": {"name": "r²SCAN+rVV10 without spin–orbit coupling or phonons, as the bare bands' conductivity masses, averaged over each edge's carriers at 300 K", "program": "The DFT code and BoltzTraP2 26.3.1", "known_error": "In our tests against HSE06 with spin–orbit coupling, r²SCAN's mean masses were 8% off for the electrons of 12 semiconductors and 13% off for the holes of nine, which were mostly too light."}, "notes": ["A carrier's mass is the harmonic mean over directions.", "The distance to the next band is the least at one k-point, among the states within 0.1 eV of the edge.", "Spin–orbit coupling on its heavy atoms can change the masses markedly.", "The remaining notes are on the crystal's structure and ground state.", "The gap in r²SCAN+rVV10 is typically 20 to 30% too narrow, by our tests."], "caution": "The crystal's structure or ground state is in some doubt; see the notes after the results.", "values": {"electron_mass_mₑ": 0.31, "electron_masses_by_direction_mₑ": {"in the ab plane": 0.23, "along c": 0.94}, "electron_density_of_states_mass_mₑ": 0.34, "effective_density_of_conduction_states_at_300_K_per_cm3": 4.9e+18, "conduction_bottom_at": "A", "distance_to_the_next_conduction_band_eV": 1.18, "hole_mass_mₑ": 0.86, "hole_masses_by_direction_mₑ": {"in the ab plane": 1.2, "along c": 0.54}, "hole_density_of_states_mass_mₑ": 0.88, "effective_density_of_valence_states_at_300_K_per_cm3": 2.1e+19, "valence_top_at": "A", "distance_to_the_next_valence_band_eV": 0.86}, "structure": {"cell": {"a": 4.368, "c": 10.716}, "sites": [["Sr", "2d", "1/3", "2/3", 0.3305], ["Sn", "1a", 0, 0, 0], ["Se", "1b", 0, 0, 0.5], ["Se", "2d", "1/3", "2/3", 0.8383]], "relaxed_in": "r²SCAN+rVV10", "starting_structure": "a calculated one from the Open Quantum Materials Database"}, "ground_state": {"method": "r²SCAN+rVV10", "program": "dft", "energy_above_hull_meV_per_atom": 51, "magnetic_order": "none"}, "notes_on_the_results": {"notes": ["The remaining notes are on the crystal's structure and ground state.", "Another structure of this formula, one from Alexandria in space group C2/c, lies 16 meV per atom below the crystal."]}, "run_times": {"this_property": ["r²SCAN+rVV10 single point with band energies, 2 runs (6 atoms, 81 k-points): 17 s (bands at 48 k-points) and 18 s (bands at 50 k-points) on 4 vCPUs (Intel Xeon).", "r²SCAN+rVV10 single point with band energies, 4 runs (6 atoms, 81 k-points): from 7 s to 13 s (both of those: bands at 320 k-points) on 16 vCPUs (Intel Xeon), summing to 41 s.", "BoltzTraP2, band interpolation and Boltzmann transport (6 atoms, 2 bands, 470 irreducible k-points): 24 s on 4 vCPUs (Intel Xeon).", "Together these used 15 vCPU-minutes."]}}